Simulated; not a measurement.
{"formula": "TaRhGe", "space_group": "Pnma", "property": "dilute substitutional solute", "of": {"solute": "Sn"}, "method": {"name": "r²SCAN supercell, relaxed in a fixed cell and corrected for its strain", "program": "dft", "known_error": "In pure non-magnetic metals, plain r²SCAN missed 22 measured heats of solution by 0.13 eV on average and up to 0.5, 32 changes of volume by 0.6 Å³ and up to 3.8, with transition metals' the worst, and 18 bindings with a vacancy by 0.07 eV and up to 0.2, and all three heats at saturation were 0.3 to 0.7 eV too high; no compound was checked."}, "notes": ["One atom of Sn took the place of one of Ge or Ta or Rh in a supercell of 48 atoms that repeats every 9.8 Å, and the atoms were relaxed in the fixed cell. Each of three unlike sites was calculated.", "The values leave out spin–orbit coupling.", "The remaining notes are on the crystal's structure and ground state.", "A real form can lie above another if it is made at high pressure or temperature. DFT can also misrank two forms, as r²SCAN puts rutile above anatase, and hcp Co above bcc."], "values": {"replaces": "Ge", "heat_of_solution_from_its_element_eV": 0.88, "chemical_potential_of_the_replaced_atom_for_that_heat_from_its_element_eV": -0.69, "heat_of_solution_at_saturation_eV": 1.37, "change_of_volume_Å3_per_solute_atom": 7.6}, "structure": {"cell": {"a": 6.432, "b": 3.827, "c": 7.426}, "sites": [["Ta", "4c", 0.0279, 0.25, 0.1777], ["Rh", "4c", 0.1436, 0.25, 0.5632], ["Ge", "4c", 0.26, 0.25, 0.8759]], "relaxed_in": "r²SCAN", "starting_structure": "a calculated one from the Materials Project"}, "ground_state": {"method": "r²SCAN", "program": "dft", "energy_above_hull_meV_per_atom": 27, "magnetic_order": "none"}, "notes_on_the_results": {"notes": ["Its heat of solution on Ge is 0.88 eV, counted from grey Sn (space group Fd-3m). That is for the growth of the host that favours the solute most, with a chemical potential, counted from the element at 0 K, of −0.69 eV for Ge, in equilibrium with solid Ta₅Ge₃ from our own calculations and solid TaRh₂ from our own calculations. The heat would be 2.45 eV on Ta and 2.85 eV on Rh, in the growth that favours each. So those differences needn't be site preferences. The Sn prefers the site of Ge to that of Ta by 1.97 eV where the host is grown poorest in Ge, and the site of Ge to that of Ta by 0.91 eV where it is poorest in Ta or Rh. At saturation the heat on Ge is 1.37 eV, with chemical potentials, counted from the elements at 0 K, of −0.12 eV for Sn and −0.32 eV for Ge, in equilibrium with solid TaRhSn from the Materials Project. The higher the heat at saturation, the less dissolves. r²SCAN puts grey tin about 0.1 eV too low beside the metal, which raises a heat that is counted from it.", "With the Sn on Ge, relaxing moves the nearest atoms: 4 Rh by 0.09 Å outwards on average; 5 Ta by 0.09 Å outwards on average. The Sn ends 0.03 Å off the site, and as nearest neighbours has 4 Rh at 2.54 to 2.60 Å and 5 Ta at 2.78 to 2.86 Å. By the cell's stress and the host's bulk modulus, each atom of Sn would swell the crystal by 7.6 Å³, or 50% of a mean atom's volume. For the fixed cell's strain, 0.04 eV has been taken off its energy there. This state has no moments, and no run started with one on the solute.", "On Ta the Sn would change the volume by +5.7 Å³, and has 5 Ge at 2.78 to 2.85 Å, 6 Rh at 2.84 to 3.07 Å and 2 Ta at 3.34 Å. On Rh it would change the volume by +8.6 Å³, and has 4 Ge at 2.62 to 2.72 Å, 2 Rh at 2.77 Å and 6 Ta at 2.94 to 3.08 Å.", "No site between the atoms was calculated. Each cell was relaxed again after the Sn had been pushed 0.3 Å off its place, so that no symmetry could hold it. That gained no more than 0.02 eV. A lower form may still have been missed. Zero-point motion and the entropy of vibrations are left out.", "The remaining notes are on the crystal's structure and ground state.", "The crystal lies 27 meV per atom above another structure of this formula, one built by analogy with a form of TaRhSn, in space group F-43m."]}, "run_times": {"this_property": ["Choice of a supercell: 2 s on 16 vCPUs (AMD EPYC).", "r²SCAN single point, 9 runs: from 11 s (12 atoms, 864 k-points) to 2.5 min (48 atoms, 6×6×6 k-mesh) on 16 vCPUs, summing to 10 min.", "r²SCAN relaxation in a fixed cell, 9 runs (48 atoms, 3×3×3 k-mesh): from 36 s (4 steps) to 95 s (6 steps) on 16 vCPUs, summing to 9.1 min.", "Together these used 5.2 vCPU-hours.", "Its runs, timed or not, include those on the perfect crystal, but not any shared ones behind its elements' energies and its competing phases."]}}